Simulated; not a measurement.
{"formula": "Ni14PdCu", "space_group": "Amm2", "property": "magnetic ground state among collinear orders", "method": {"name": "r²SCAN", "program": "dft", "known_error": "On metals of V to Ni other than oxides and halides in our tests, it told rightly whether a magnet has a net moment or is an antiferromagnet in 82 of 96, made strong magnets' net moments 14% too large on average, and gave moments to 13 of 22 that have no magnetic order. Its competing phases and elements may have used any of our builds. Put on one zero, their energies agreed within 0.13 meV per atom in nine of ten, but about one magnetic run in fifty ended in another state."}, "notes": ["The moments are spins alone, and a site's is that within a sphere whose radius is about 0.4 of its atom's shortest bond.", "A label such as Ni1 counts that element's sites, in the structure's order.", "Moments that are too large can reverse the polarisation's sign, as they do in iron.", "In our tests r²SCAN made most magnetic metals' net moments too large, a few by over half. A weak moment can be several times too large, and even a large one may not be real."], "caution": "Some of these results are doubtful; see the notes after them.", "structure": {"cell": {"a": 8.152, "b": 4.978, "c": 8.636}, "sites": [["Ni", "2a", 0, 0, 0], ["Ni", "2a", 0, 0, 0.5003], ["Ni", "4c", 0.2451, 0, 0.1634], ["Ni", "4c", 0.2488, 0, 0.6652], ["Ni", "4d", 0, 0.2501, 0.7488], ["Ni", "4e", 0.5, 0.2489, 0.0824], ["Ni", "8f", 0.2432, 0.2471, 0.9169], ["Pd", "2b", 0.5, 0, 0.3324], ["Cu", "2b", 0.5, 0, 0.833]], "relaxed_in": "r²SCAN", "starting_structure": "a calculated one from the Alexandria database"}, "values": {"magnetic_order": "ferromagnetic", "kind_of_order_is_decided_in_this_method": true, "net_moment_μB_per_formula_unit": 10.3, "magnetisation_T": 0.68, "site_moments_μB": {"Ni1": 0.8, "Ni2": 0.79, "Ni3": 0.82, "Ni4": 0.83, "Ni5": 0.78, "Ni6": 0.71, "Ni7": 0.8, "Pd": 0.22}, "spin_polarisation_at_fermi_level_percent": -75, "list_of_orders": [{"order": "parallel spins", "energy_meV_per_magnetic_atom": 0}, {"order": "no moments", "energy_meV_per_magnetic_atom": 122}]}, "ground_state": {"method": "r²SCAN", "program": "dft", "energy_above_hull_meV_per_atom": 58}, "notes_on_the_results": {"notes": ["By their coarse meshes of k-points, the list's energies can be several meV off.", "The polarisation is averaged over about 0.1 eV, and is negative since it favours the minority spin.", "This is the lowest state found from 13 collinear starts. The list's distances and energies, per Ni, are from rougher runs with fewer k-points, on the structure relaxed from parallel spins. With the two compared states relaxed and with the full k-points, the best other state lies 119 meV per Ni higher."]}}